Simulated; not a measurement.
{"formula": "PdCrSe4", "space_group": "Imma", "property": "magnetic ground state among collinear orders", "method": {"name": "r²SCAN", "program": "dft", "known_error": "On metals of V to Ni other than oxides and halides in our tests, it told rightly whether a magnet has a net moment or is an antiferromagnet in 82 of 96, made strong magnets' net moments 14% too large on average, and gave moments to 13 of 22 that have no magnetic order. Its competing phases and elements may have used any of our builds. Put on one zero, their energies agreed within 0.13 meV per atom in nine of ten, but about one magnetic run in fifty ended in another state."}, "notes": ["The moments are spins alone, and a site's is that within a sphere whose radius is about 0.4 of its atom's shortest bond.", "A label such as Se2 counts that element's sites, in the structure's order.", "Plain r²SCAN's moments in the antiferromagnetic metals that we tested were about right where the measured ones are large, but 1 to 2 μB too high where those are about 2 μB or less. Plain r²SCAN also gives moments, small or large, to many metals that have no magnetic order.", "Without a U, r²SCAN can turn an insulating sulfide or selenide with moments into a metal, as r²SCAN did GaV₄S₈ in our tests, though most such metals had no gap in HSE06 either."], "caution": "Some of these results are doubtful; see the notes after them.", "values": {"magnetic_order": "antiferromagnetic", "kind_of_order_is_decided_in_this_method": true, "net_moment_μB_per_formula_unit": 0.0, "site_moments_μB": {"Cr": [2.62, -2.62], "Se2": [0.05, -0.05]}, "list_of_orders": [{"order": "the ground state's order (spins opposed in all of the Cr–Cr pairs at 3.34 Å and none at 6.41 Å)", "energy_meV_per_magnetic_atom": -59}, {"order": "spins opposed in all of the Cr–Cr pairs at 3.34 Å and all at 6.41 Å", "energy_meV_per_magnetic_atom": -24}, {"order": "spins opposed in none of the Cr–Cr pairs at 3.34 Å and all at 6.41 Å", "energy_meV_per_magnetic_atom": -15.1}, {"order": "spins opposed in half of the Cr–Cr pairs at 3.34 Å and half at 6.41 Å", "energy_meV_per_magnetic_atom": -13.9}, {"order": "parallel spins", "energy_meV_per_magnetic_atom": 0}]}, "structure": {"cell": {"a": 6.681, "b": 7.543, "c": 10.377}, "sites": [["Pd", "4a", 0, 0, 0], ["Cr", "4c", 0.25, 0.25, 0.25], ["Se", "8h", 0, 0.0041, 0.2422], ["Se", "8i", 0.2488, 0.25, 0.0083]], "relaxed_in": "r²SCAN", "starting_structure": "a calculated one from the Alexandria database"}, "ground_state": {"method": "r²SCAN", "program": "dft", "energy_above_hull_meV_per_atom": 57}, "notes_on_the_results": {"notes": ["By their coarse meshes of k-points, the list's energies can be several meV off.", "Spins are opposed in all of the Cr–Cr pairs at 3.34 Å. The spins form alternating (100) layers, 3.3 Å apart.", "This is the lowest state found from 16 collinear starts. The list's distances and energies, per Cr, are from rougher runs with fewer k-points, on one structure close to the final one. With the two compared states relaxed and with the full k-points, this state lies 31 meV per Cr below parallel spins. The list leaves out further states, from −2.0 up."]}}